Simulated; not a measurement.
{"formula": "RhPd12Au3", "space_group": "P4/mmm", "property": "magnetic ground state among collinear orders", "method": {"name": "r²SCAN", "program": "dft", "known_error": "On metals with no moment on V to Ni or in an f shell in our tests, it told rightly whether a magnet has a net moment or is an antiferromagnet in 4 of 7, gave moments to 7 of 18 that have no magnetic order, and made weak magnets' moments several times too large. Its competing phases and elements may have used any of our builds. Put on one zero, their energies agreed within 0.13 meV per atom in nine of ten, but about one magnetic run in fifty ended in another state."}, "notes": ["The moments are spins alone, and a site's is that within a sphere whose radius is about 0.4 of its atom's shortest bond.", "A label such as Pd1 counts that element's sites, in the structure's order.", "The values with spin–orbit coupling rest on a further run, with no atom moved and the spins started along c. All the others leave it out.", "The magnetic orders were compared without spin–orbit coupling, which is strong on Rh, and can change which is lowest.", "r²SCAN can give a metal moments that are too large, or that the real one lacks, and can choose the wrong order."], "caution": "Some of these results are doubtful; see the notes after them.", "structure": {"cell": {"a": 3.945, "c": 15.81}, "sites": [["Rh", "1a", 0, 0, 0], ["Pd", "1c", 0.5, 0.5, 0], ["Pd", "1d", 0.5, 0.5, 0.5], ["Pd", "2h", 0.5, 0.5, 0.2469], ["Pd", "4i", 0, 0.5, 0.1202], ["Pd", "4i", 0, 0.5, 0.3738], ["Au", "1b", 0, 0, 0.5], ["Au", "2g", 0, 0, 0.2475]], "relaxed_in": "r²SCAN", "starting_structure": "a calculated one from the Alexandria database"}, "values": {"magnetic_order": "ferromagnetic", "kind_of_order_is_decided_in_this_method": true, "net_moment_μB_per_formula_unit": 5.28, "magnetisation_T": 0.25, "site_moments_μB": {"Rh": 1.41, "Pd1": 0.51, "Pd2": 0.27, "Pd3": 0.29, "Pd4": 0.42, "Pd5": 0.24, "Au2": 0.04}, "spin_polarisation_at_fermi_level_percent": -61, "with_spin_orbit": {"sizes_of_spin_moments_μB": {"Rh": 1.37, "Pd": {"from": 0.18, "to": 0.48}}, "net_spin_moment_μB_per_formula_unit": 4.67}, "without_it_on_the_same_k_points": {"sizes_of_spin_moments_μB": {"Rh": 1.4, "Pd": {"from": 0.21, "to": 0.49}}, "net_spin_moment_μB_per_formula_unit": 4.92}, "list_of_orders": [{"order": "spins opposed in none of the Rh–Rh pairs at 3.95 Å and all at 15.76 Å", "energy_meV_per_magnetic_atom": -3.7}, {"order": "parallel spins", "energy_meV_per_magnetic_atom": 0}, {"order": "spins opposed in all of the Rh–Rh pairs at 3.95 Å and none at 15.76 Å (0.9 μB on Rh and no moment on Pd)", "energy_meV_per_magnetic_atom": 150}, {"order": "spins opposed in all of the Rh–Rh pairs at 3.95 Å and all at 15.76 Å (0.9 μB on Rh and no moment on Pd)", "energy_meV_per_magnetic_atom": 151}]}, "ground_state": {"method": "r²SCAN", "program": "dft", "energy_above_hull_meV_per_atom": 16}, "notes_on_the_results": {"notes": ["By their coarse meshes of k-points, the list's energies can be several meV off.", "The polarisation is averaged over about 0.1 eV, and is negative since it favours the minority spin.", "This is the lowest state found from 11 collinear starts. The list's distances and energies, per Rh, are from rougher runs with fewer k-points, on the structure relaxed from parallel spins. With the two compared states relaxed and with the full k-points, the best other state lies 11.4 meV per Rh higher. Most of the moment lies outside the spheres of the atoms that count as magnetic, so these energies aren't couplings between those atoms' spins. The list leaves out further states, from +192 up."]}}